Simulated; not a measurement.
{"formula": "TiPt3Al", "space_group": "C2/c", "property": "electric field gradients and quadrupole couplings", "method": {"name": "r²SCAN", "program": "dft", "known_error": "These runs use's own PAW data, which differ from the ground state's."}, "notes": ["The gradients are for atoms at rest. Vzz is the tensor's principal value of largest size. A coupling is the size of eQVzz/h, for the isotope's tabulated quadrupole moment Q (Stone, IAEA, INDC(NDS)-0833, 2021). A site's number counts its element's sites in the structure's order.", "Spin–orbit coupling is left out, which can move the gradients at and beside Pt. In our tests it moved some heavy elements' by next to nothing, and Bi's in Bi₂Se₃ by over half."], "caution": "Some of these results are doubtful; see the notes after them.", "structure": {"cell": {"a": 4.6, "b": 14.582, "c": 4.595, "beta": 103.55}, "sites": [["Ti", "4e", 0, 0.1449, 0.25], ["Pt", "4e", 0, 0.56, 0.25], ["Pt", "4e", 0, 0.7505, 0.25], ["Pt", "4e", 0, 0.943, 0.25], ["Al", "4e", 0, 0.3573, 0.25]], "relaxed_in": "r²SCAN", "starting_structure": "a calculated one from the Alexandria database"}, "values": {"sites": {"Ti": {"Vzz_1e21_V_per_m2": -1.19, "asymmetry": 0.56, "isotope": "49Ti", "quadrupole_coupling_size_MHz": 7.08, "highest_NQR_line_MHz": 1.47}, "Pt1": {"Vzz_1e21_V_per_m2": 12.8, "asymmetry": 0.57, "Vzz_axis": "at 52° to its shortest bond (to Al)"}, "Pt2": {"Vzz_1e21_V_per_m2": -9.86, "asymmetry": 0.59, "Vzz_axis": "along b (towards a neighbouring Pt)"}, "Pt3": {"Vzz_1e21_V_per_m2": 14.2, "asymmetry": 0.74, "Vzz_axis": "at 49° to its shortest bond (to Al)"}, "Al": {"Vzz_1e21_V_per_m2": 0.7, "asymmetry": 0.45, "isotope": "27Al", "quadrupole_coupling_size_MHz": 2.48, "highest_NQR_line_MHz": 0.718}}}, "ground_state": {"method": "r²SCAN", "program": "dft", "energy_above_hull_meV_per_atom": 38, "magnetic_order": "none"}, "notes_on_the_results": {"notes": ["By Löwdin's projections in the DFT code, Pt1's d orbitals hold 8.99 electrons, and dxy + dx²−y² − (dxz + dyz)/2 − dz² is +0.03, with z along the axis of Vzz; Pt2's d orbitals hold 8.98 electrons, and dxy + dx²−y² − (dxz + dyz)/2 − dz² is +0.01, with z along the axis of Vzz; Pt3's d orbitals hold 8.99 electrons, and dxy + dx²−y² − (dxz + dyz)/2 − dz² is +0.02, with z along the axis of Vzz. These counts move charge from anions to cations, so they compare only between sites with like neighbours, and to about 0.03 electron. A positive imbalance makes Vzz more positive, but uneven p orbitals, which aren't counted, often outweigh it.", "The gradient at Pt1, Pt2 and Pt3 is what is left of large parts that cancel.", "At Ti and Al, a coarser mesh of k-points may change the gradient by up to a quarter, or by 0.04 × 10²¹ V/m² where it is small.", "We haven't compared a gradient at Pt1, Pt2 and Pt3 with measurement, so the known error doesn't cover it."]}, "run_times": {"this_property": ["r²SCAN single point with electric field gradients (10 atoms, 2,592 k-points): 60 s on 16 vCPUs (Intel Xeon).", "r²SCAN single point with electric field gradients on a coarser k-mesh as a check (10 atoms, 1,440 k-points): 3.0 min on 4 vCPUs (Intel Xeon).", "r²SCAN single point (10 atoms, 675 k-points): 19 s on 16 vCPUs (AMD EPYC).", "Together these used 33 vCPU-minutes."]}}